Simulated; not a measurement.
{"material": "P2₁/c MoO₂(010) on Cmcm LaRh(010)", "family": "joints between two conductors", "design": {"substrate": "LaRh", "film": "MoO2", "fit": 1}, "method": "One abrupt interface between two stoichiometric slabs in vacuum, at 0 K, with the film strained to the substrate. Indices are on the axes of each space group's standard setting. Each crystal was relaxed beforehand in r²SCAN+rVV10 in VASP. The learned potential PET-MAD ranked its faces and endings, and with D3 chose the arrangement, and but for magnetic metals and some other magnets set the film's thinning and inner displacements and each slab's far face, which DFT holds as they are. r²SCAN+rVV10 in our DFT code (PAW, 480 eV, dipole correction) relaxed up to 6 Å on each side of the interface, and the same atoms of each slab alone, for up to three pairs of endings. The values are those of the pair with the highest work of separation less the cost of its two cuts, which is the potential's less what the bare slabs gain in DFT.", "check_against_measurements": {"summary": "The works were compared with published values for 30 pairs. The 6 pairs of solid elements, whose values rest on estimated surface energies, were 0.27 J/m² off (root mean square), but the 24 of a metal on a carbide, nitride or boride, mostly measured as liquid drops and then raised by 28% (the median by which the solid metals' calculated surface energies exceed their liquids' measured surface tensions), were 1.3 J/m² too high on average, and their differences hardly beat predicting none (1.15 against 1.26 J/m²). The work functions of 41 faces, nearly all of elements, were 0.31 eV off, and 0.11 eV too low on average. Works between other compounds, and the distance, are unchecked. About a fifth of the library was added after this comparison: most of its magnets, ordered alloys and semimetals, every crystal of over 24 atoms, and those with Pr, Nd or a noble gas.", "properties": {"work of separation": {"bar": "missed, with an error in a change of 1.18 J/m², against a bar of 0.45 and 1.44 for predicting no change", "least_change_taken_as_resolved": "1.45 J/m²"}, "contact potential": {"bar": "missed, with an error in a change of 0.41 eV, against a bar of 0.30 and 0.82 for predicting no change", "least_change_taken_as_resolved": "0.45 eV"}}}, "warnings": ["MoO₂ is taken to have no magnetic order, and so has no spin here, whether or not r²SCAN would give it a moment.", "Nothing tests how far the two crystals would react in time, or whether this interface could be grown. Other faces, endings or oxygen contents can give very different values."], "caution": "Some of these results are doubtful; see the notes after them.", "substrate": {"formula": "LaRh", "space_group": "Cmcm", "lattice_lengths_A": [3.966, 11.513, 4.098], "face": "(010)", "cells_in_the_ending": 1, "outer_planes_before_relaxing": "La, Rh at 0.6 Å, Rh at 2.6 Å", "on_the_relaxed_bare_face": "each element's outermost atom lies at a depth of 0.0 Å for La and 0.6 Å for Rh", "bare_work_function_eV": 2.81}, "film": {"formula": "MoO2", "space_group": "P2_1/c", "lattice_lengths_A": [5.534, 4.865, 5.636], "face": "(010)", "cells_in_the_ending": 1, "outer_planes_before_relaxing": "O₂, Mo₂ at 1.1 Å, O₂ at 2.1 Å, O₂ at 2.5 Å", "on_the_relaxed_bare_face": "each element's outermost atom lies at a depth of 0.0 Å for O and 1.3 Å for Mo", "note": "The lattice lengths are the unstrained crystal's, and the bare levels the strained film's.", "bare_work_function_eV": 4.79}, "fit": "3 cells of MoO₂(010) on 5 of LaRh(010), with [001] along [10-1], in 81.3 Å² and 130 atoms; the film is strained by +1.8% and −1.3% in the plane and −0.2% along its normal", "values": {"work_of_separation_J_per_m2": 1.84, "shortest_distance_across_A": 2.13, "contact_potential_eV": 1.99}, "standard_errors": {}, "definitions": {"work_of_separation_J_per_m2": "The energy to part the interface into two relaxed slabs, with the film still strained.", "shortest_distance_across_A": "The shortest distance between an atom of the substrate and one of the film.", "contact_potential_eV": "The film's work function less the substrate's, on the bare faces that join."}, "search": ["the learned potential PET-MAD, with D3's dispersion, relaxed 32 placings, and has a work of separation of 1.81 J/m² for this one", "LaRh ends, before relaxing and in one cell of its face, in La, Rh at 0.6 Å, Rh at 2.6 Å", "MoO₂ ends, before relaxing and in one cell of its face, in O₂, Mo₂ at 1.1 Å, O₂ at 2.1 Å, O₂ at 2.5 Å"], "other_endings": [], "bonding": "shortest distance across 2.13 Å (O–Rh, the film's atom first); contacts within 1.17 times their covalent radii and 0.7 Å of both atoms' shortest: O–Rh 2.5 per nm² at 2.13–2.24 Å, O–La 13.5 per nm² at 2.20–3.10 Å, Mo–Rh 2.5 per nm² at 2.79–2.87 Å, Mo–La 2.5 per nm² at 3.09–3.14 Å", "structure": {"cell_A": [[3.966, 4.098, 0.0], [-11.898, 8.196, 0.0], [0.0, 0.0, 35.84]], "symbols": "La Rh Rh La La Rh Rh La La Rh Rh La La Rh Rh La La Rh Rh La La Rh Rh La La Rh Rh La La Rh Rh La La Rh Rh La La Rh Rh La O O Mo Mo O O O O Mo Mo O O O O Mo Mo O O O O Mo Mo O O O O Mo Mo O O O O Mo Mo O O O O Mo Mo O O O O Mo Mo O O O O Mo Mo O O O O Mo Mo O O O O Mo Mo O O O O Mo Mo O O O O Mo Mo O O O O Mo Mo O O O O Mo Mo O O", "substrate_atoms": 40, "positions_from_the_learned_potential_A": [[-5.95, 9.22, 6.65], [-7.94, 7.17, 7.22], [-7.93, 9.22, 9.23], [-9.92, 7.17, 9.75], [-7.93, 9.2, 12.1], [-9.89, 7.31, 12.57], [-5.97, 9.2, 14.11], [-8.17, 7.35, 15.3], [-1.99, 5.13, 6.65], [-3.98, 3.07, 7.22], [-3.97, 5.12, 9.23], [-1.99, 7.17, 9.75], [-4.08, 5.07, 12.39], [-2.03, 7.0, 13.22], [-1.4, 5.41, 15.58], [-3.59, 3.18, 15.82], [-5.95, 5.13, 6.65], [-3.98, 7.17, 7.22], [-3.97, 9.22, 9.23], [-5.95, 7.17, 9.75], [-3.92, 9.04, 12.34], [-6.01, 6.77, 12.99], [-6.15, 5.07, 15.24], [-4.27, 6.88, 15.57], [-9.92, 9.22, 6.65], [-7.94, 11.27, 7.22], [-0.0, 1.02, 9.23], [1.98, 3.08, 9.75], [-0.01, 1.18, 12.09], [2.05, 3.07, 12.61], [-10.36, 9.28, 14.46], [-8.08, 11.21, 15.11], [1.98, 5.13, 6.65], [-0.01, 3.07, 7.22], [-0.0, 5.12, 9.23], [-1.99, 3.08, 9.75], [0.03, 5.31, 12.35], [-1.99, 3.9, 13.32], [-1.81, 1.35, 14.0], [0.33, 3.21, 15.6], [-6.84, 6.82, 29.19], [-7.05, 9.73, 28.86], [-2.02, 6.73, 27.86], [-7.88, 11.06, 27.75], [-3.39, 8.0, 26.99], [-8.11, 6.5, 26.91], [-6.09, 8.56, 26.52], [-10.56, 7.35, 26.44], [-4.65, 7.72, 25.44], [-5.37, 10.09, 25.38], [-3.4, 6.37, 24.5], [-3.91, 9.25, 24.39], [-5.91, 7.19, 24.07], [-6.71, 9.8, 23.98], [-2.07, 6.68, 23.04], [-7.92, 11.14, 22.96], [-3.29, 8.02, 22.06], [-8.08, 6.52, 21.98], [-6.08, 8.55, 21.63], [-10.55, 7.36, 21.55], [-4.58, 7.74, 20.64], [-5.33, 10.09, 20.6], [-3.36, 6.4, 19.63], [-3.86, 9.29, 19.55], [-5.8, 7.29, 19.05], [-6.66, 9.85, 19.17], [-2.11, 6.73, 18.23], [-7.95, 11.08, 18.25], [-2.96, 8.13, 17.03], [-8.42, 6.61, 17.38], [3.74, 4.09, 29.19], [-0.44, 2.9, 28.86], [-7.3, 8.09, 27.86], [-1.27, 4.24, 27.75], [-8.68, 9.37, 26.99], [2.47, 3.77, 26.91], [0.52, 1.73, 26.52], [0.01, 4.62, 26.44], [-9.94, 9.09, 25.44], [1.24, 3.26, 25.38], [-8.69, 7.74, 24.5], [-9.2, 10.62, 24.39], [-11.2, 8.56, 24.07], [-0.1, 2.97, 23.98], [-7.36, 8.04, 23.04], [-1.31, 4.31, 22.96], [-8.58, 9.4, 22.05], [2.5, 3.78, 21.93], [0.49, 1.74, 21.62], [-0.01, 4.61, 21.49], [-9.92, 9.1, 20.67], [1.21, 3.26, 20.54], [-8.66, 7.78, 19.72], [-9.29, 10.56, 19.45], [-11.16, 8.55, 19.17], [-0.04, 2.98, 18.93], [-7.41, 8.11, 18.36], [-1.37, 4.35, 18.09], [-7.9, 9.42, 16.96], [2.49, 3.79, 17.0], [-1.55, 5.46, 29.19], [-5.73, 4.27, 28.86], [-0.69, 1.26, 27.86], [-6.56, 5.6, 27.75], [-2.07, 2.54, 26.99], [-2.82, 5.14, 26.91], [-0.8, 7.19, 26.52], [-5.28, 5.99, 26.44], [0.64, 6.36, 25.44], [-4.05, 4.63, 25.38], [1.89, 5.01, 24.5], [-2.59, 3.79, 24.39], [-0.62, 5.83, 24.07], [-5.39, 4.33, 23.98], [-0.75, 1.21, 23.04], [-6.6, 5.68, 22.96], [-1.98, 2.55, 22.04], [-2.79, 5.15, 21.94], [-0.82, 7.2, 21.59], [-5.3, 5.98, 21.48], [-3.3, 2.27, 20.62], [-4.05, 4.63, 20.52], [1.9, 4.99, 19.6], [-2.6, 3.76, 19.46], [-0.56, 5.87, 19.08], [-5.31, 4.4, 18.93], [-0.79, 1.13, 18.24], [-6.69, 5.79, 18.05], [-1.61, 2.52, 17.01], [-3.01, 5.25, 17.11]], "relaxed_positions_A": [[-5.95, 9.22, 6.65], [-7.94, 7.17, 7.22], [-7.93, 9.22, 9.23], [-9.92, 7.17, 9.75], [-8.05, 9.16, 12.15], [-9.96, 7.37, 12.8], [-6.05, 9.09, 13.99], [-8.24, 7.33, 15.5], [-1.99, 5.13, 6.65], [-3.98, 3.07, 7.22], [-3.97, 5.12, 9.23], [-1.99, 7.17, 9.75], [-4.0, 5.07, 12.47], [-1.97, 6.96, 13.38], [-1.58, 5.42, 15.67], [-3.58, 3.19, 15.94], [-5.95, 5.13, 6.65], [-3.98, 7.17, 7.22], [-3.97, 9.22, 9.23], [-5.95, 7.17, 9.75], [-3.91, 9.06, 12.39], [-6.02, 6.59, 13.33], [-6.18, 4.96, 15.52], [-4.29, 6.97, 15.75], [-9.92, 9.22, 6.65], [-7.94, 11.27, 7.22], [-0.0, 1.02, 9.23], [1.98, 3.08, 9.75], [-0.06, 1.16, 12.21], [1.99, 3.07, 12.83], [-10.48, 9.32, 14.75], [-8.1, 11.07, 15.23], [1.98, 5.13, 6.65], [-0.01, 3.07, 7.22], [-0.0, 5.12, 9.23], [-1.99, 3.08, 9.75], [0.08, 5.26, 12.51], [-1.91, 3.81, 13.46], [-1.69, 1.35, 14.29], [0.38, 3.26, 15.98], [-6.82, 6.82, 29.34], [-7.03, 9.72, 29.01], [-1.99, 6.72, 28.0], [-7.86, 11.06, 27.9], [-3.37, 8.0, 27.14], [-8.09, 6.5, 27.06], [-6.06, 8.55, 26.67], [-10.54, 7.35, 26.59], [-4.63, 7.71, 25.59], [-5.35, 10.09, 25.53], [-3.38, 6.37, 24.65], [-3.89, 9.25, 24.54], [-5.89, 7.19, 24.22], [-6.69, 9.79, 24.13], [-2.05, 6.67, 23.19], [-7.9, 11.14, 23.11], [-3.28, 8.01, 22.23], [-8.07, 6.52, 22.14], [-6.06, 8.54, 21.77], [-10.54, 7.34, 21.69], [-4.57, 7.74, 20.78], [-5.31, 10.07, 20.73], [-3.31, 6.4, 19.82], [-3.77, 9.27, 19.75], [-5.74, 7.29, 19.18], [-6.6, 9.85, 19.3], [-2.09, 6.71, 18.4], [-7.89, 11.13, 18.36], [-3.11, 8.1, 17.33], [-8.39, 6.54, 17.54], [3.76, 4.08, 29.34], [-0.42, 2.89, 29.01], [-7.28, 8.09, 28.0], [-1.25, 4.23, 27.9], [-8.65, 9.36, 27.14], [2.49, 3.77, 27.06], [0.55, 1.72, 26.67], [0.03, 4.61, 26.59], [-9.91, 9.08, 25.59], [1.26, 3.26, 25.53], [-8.67, 7.73, 24.65], [-9.17, 10.61, 24.54], [-11.17, 8.55, 24.22], [-0.08, 2.96, 24.13], [-7.34, 8.04, 23.19], [-1.29, 4.31, 23.11], [-8.56, 9.39, 22.22], [2.51, 3.77, 22.08], [0.52, 1.74, 21.77], [0.0, 4.58, 21.63], [-9.89, 9.1, 20.81], [1.25, 3.24, 20.66], [-8.61, 7.77, 19.87], [-9.21, 10.55, 19.6], [-11.15, 8.55, 19.36], [0.01, 2.96, 19.04], [-7.37, 8.1, 18.51], [-1.38, 4.39, 18.25], [-7.84, 9.37, 17.08], [2.51, 3.77, 17.15], [-1.53, 5.45, 29.34], [-5.71, 4.26, 29.01], [-0.67, 1.26, 28.0], [-6.54, 5.59, 27.9], [-2.04, 2.53, 27.14], [-2.8, 5.13, 27.06], [-0.78, 7.19, 26.67], [-5.25, 5.98, 26.59], [0.66, 6.35, 25.59], [-4.03, 4.62, 25.53], [1.91, 5.0, 24.65], [-2.56, 3.78, 24.54], [-0.6, 5.82, 24.22], [-5.37, 4.33, 24.13], [-0.73, 1.21, 23.19], [-6.58, 5.67, 23.11], [-1.97, 2.55, 22.21], [-2.79, 5.14, 22.11], [-0.8, 7.19, 21.74], [-5.28, 5.96, 21.62], [-3.27, 2.26, 20.77], [-4.02, 4.61, 20.68], [1.92, 5.0, 19.74], [-2.52, 3.75, 19.68], [-0.52, 5.88, 19.23], [-5.24, 4.39, 19.07], [-0.76, 1.13, 18.37], [-6.65, 5.79, 18.22], [-1.71, 2.53, 17.22], [-2.99, 5.28, 17.26]], "largest_force_eV_per_A": 0.032}, "notes_on_the_results": {"warnings": ["In the joined cell, through much of the slab of LaRh, some distances between neighbours have changed by about 0.5 Å beyond any strain, so it may no longer have the structure that is named.", "Alone, the slab of MoO₂ has rearranged, moving an atom of O by 1.3 Å. Its bare levels are that slab's, and the work is measured against it."]}, "run_times": ["structure search with the learned potential PET-MAD and D3 (130 atoms): 320 s on 16 vCPUs (AMD EPYC).", "r²SCAN+rVV10 relaxation of a slab in our DFT code, 3 runs (40 to 130 atoms): 68 to 1,138 s each on 16 vCPUs (AMD EPYC).", "r²SCAN+rVV10 single point of a slab in our DFT code, 3 runs (40 to 130 atoms): 28 to 382 s each on 16 vCPUs (AMD EPYC, Intel Xeon)."]}